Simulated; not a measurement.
{"formula": "Y3Co4Ge4", "space_group": "Immm", "property": "magnetocrystalline anisotropy and orbital moments", "method": {"name": "r²SCAN with spin–orbit coupling, in the projected form, by second variation, summed by tetrahedra", "program": "dft", "known_error": "On 20 ferromagnetic metals in our tests, given their measured structures and orders, it had the measured easy direction for 16 and the anisotropy constant within a factor of two for 10, but another order can reverse its sign. r²SCAN has no unique form for spins that can tilt. On 60 random magnets with small cells, in the DFT code but with smearing, older PAW data and coarser k-meshes, the spin–orbit part in its multicollinear form, which we trust less, differed from the projected form's by a median of 21%, and had the other sign for 6. In the projected form, second variation came within 10% of self-consistent runs for 56 of the 58 of those that had both."}, "notes": ["The anisotropy is for 0 K, and includes the dipolar energy. We haven't tested the orbital moments against measurements.", "An element's sites are numbered as they come in the structure.", "The remaining notes are on the crystal's structure and ground state.", "r²SCAN puts the magnetic metals Cr, Fe and Co too low in energy beside many of their compounds, so one that has been made can seem unstable, most of all where that element is among its competing phases.", "r²SCAN can give a metal moments that are too large, or that the real one lacks, and can choose the wrong order."], "caution": "The crystal's structure or ground state is in some doubt; see the notes after the results.", "structure": {"cell": {"a": 3.868, "b": 4.062, "c": 24.061}, "sites": [["Y", "2a", 0, 0, 0], ["Y", "4j", 0.5, 0, 0.3512], ["Co", "4i", 0, 0, 0.2507], ["Co", "4j", 0.5, 0, 0.0991], ["Ge", "4i", 0, 0, 0.4476], ["Ge", "4j", 0.5, 0, 0.1975]], "relaxed_in": "r²SCAN", "starting_structure": "a calculated one from the Alexandria database"}, "values": {"anisotropy_constant_MJ_per_m3": 0.052, "anisotropy_energy_meV_per_magnetic_atom": 0.031, "easy_axis": "c", "hard_axis": "b", "direction_is_clear_of_the_k_point_error": true, "spin_magnetisation_T": 0.1, "orbital_moments_μB": {"spins along c": {"Y1": -0.005, "Y2": -0.007, "Co1": -0.003, "Co2": 0.093}, "spins along a": {"Y1": -0.011, "Y2": -0.007, "Co1": 0.005, "Co2": 0.074}}}, "ground_state": {"method": "r²SCAN", "program": "dft", "energy_above_hull_meV_per_atom": 65, "magnetic_order": "ferromagnetic", "kind_of_order_is_decided_in_this_method": false}, "notes_on_the_results": {"notes": ["Spin–orbit coupling is added to the collinear state by second variation. In r²SCAN the spin moments within atomic spheres are Y1 −0.07, Y2 −0.06, Co1 −0.19, Co2 1.24 μB.", "The easiest direction is c. Spins along a cost 0.0305 meV per magnetic atom more, and along b, the hardest, 0.3418. The barrier between the first two is K = 0.052 MJ/m³, to within about 0.010 from the k-points and how they are summed.", "In meV per magnetic atom, the energy along a less that along c is made of +0.0232 from spin–orbit coupling in second variation with smearing, +0.0101 from removing the smearing and −0.0028 from the dipolar fields between the atoms (without a sample's shape). Half the change in each element's spin–orbit energy is Y −0.0086, Co +0.0315, Ge +0.0036. That splits what two elements cause together equally between them, and would add up to the first part if second order were exact.", "Orbital moments are means over a site's atoms, projected on orthogonalised (Löwdin) atomic orbitals, in second variation, and positive where parallel to the atom's spin.", "The anisotropy field 2|K|/M would be 1.24 T and the hardness 2.43, but no field, magnetic hardness or energy product is given as a value where μ₀M is under 0.2 T.", "The dipolar part is summed over the spin density of the run without spin–orbit coupling. It leaves out each atom's field on itself, taking an atom to be all the points that lie nearest to it. With touching spheres as the atoms, it would be −0.0009 meV per magnetic atom, in place of −0.0028.", "In its projected form, r²SCAN sees the spin density only along the direction that is being tested, so a tilt of the spins away from that direction has no exchange field.", "The finest k-mesh has 1,600 points. The directions' energies are summed on it by tetrahedra, which have no smearing but converge more slowly with the k-mesh. The density, the spin and orbital moments and the elements' shares have a Gaussian smearing of 0.1 eV. The PAW data and the cutoff, of 561 eV, are the defaults of the DFT code.", "The remaining notes are on the crystal's structure and ground state.", "The magnetic order is undecided, since the lowest states are too close to rank with confidence."]}, "run_times": {"this_property": ["r²SCAN single point (11 atoms, 200 k-points, spin-polarised): 68 s on 4 vCPUs (Intel Xeon).", "NumPy and SciPy, dipolar sum over the spin density: 9 s on 4 vCPUs (Intel Xeon).", "r²SCAN single point with force-theorem magnetic anisotropy, continued from the converged state, 2 runs (11 atoms, 200 k-points, spin-polarised): 2.4 min and 7.5 min (1,600-point k-mesh for the non-self-consistent bands) on 4 vCPUs (Intel Xeon).", "Together these used 45 vCPU-minutes."]}}